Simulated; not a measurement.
{"formula": "Ba2TaO5", "space_group": "Pnma", "property": "electronic permittivity and Born charges", "method": {"name": "HSE06 perturbation theory, with the ions held, on the structure from r²SCAN, in its magnetic order", "program": "dft", "known_error": "In our tests of HSE06 on 15 magnetic insulators, beside four in which it gave no value or didn't finish, the electronic permittivity was typically 6% from the measured one, and no crystal's mean error was much over 10%, except in two compounds of Eu, whose values were 20 and 51% too high."}, "notes": ["The indices and the reflectance, at normal incidence, hold well below the gap and above the vibrations, and the polarisability is by Clausius and Mossotti's relation. A single permittivity is a mean over directions, and the single index and the reflectance follow from the mean electronic permittivity. The principal indices are listed lowest first, and the birefringence is their spread.", "Tensors have x along a and y in the plane of a and b, and a Born tensor is that of the atom at its site's listed position, with a row for each direction of the field. An element's sites are numbered in the structure's order.", "The structure's stability wasn't tested in HSE06.", "The values leave out spin–orbit coupling.", "The remaining notes are on the crystal's structure and ground state.", "Where the moments lie on non-metals, the gap in r²SCAN can be far narrower than a hybrid functional's.", "r²SCAN can choose the wrong magnetic order, or give one to a crystal that really has none."], "caution": "Some of these results are doubtful; see the notes after them.", "values": {"electronic_permittivity": 4.5, "refractive_index": 2.12, "principal_refractive_indices": [1.927, 2.1, 2.317], "birefringence": 0.39, "reflectance_below_the_gap": 0.129, "electronic_polarisability_Å3_per_formula_unit": 16.5, "electronic_permittivity_tensor": [[3.71, 0, 0], [0, 5.37, 0], [0, 0, 4.41]], "born_charges_e": [{"site": "Ba1", "mean": 2.98, "tensor": [[2.57, 0, 0.03], [0, 2.96, 0], [0.09, 0, 3.42]]}, {"site": "Ba2", "mean": 2.75, "tensor": [[2.96, 0, -0.33], [0, 2.68, 0], [-0.53, 0, 2.6]]}, {"site": "Ta", "mean": 4.28, "tensor": [[5.15, 0, 0.53], [0, 4.75, 0], [-1.16, 0, 2.94]]}, {"site": "O1", "mean": -0.67, "tensor": [[-1.71, 0.41, -0.06], [0.37, -0.2, -1.83], [-0.15, -0.71, -0.09]]}, {"site": "O2", "mean": -2.26, "tensor": [[-2.01, 0, -0.83], [0, -1.68, 0], [-0.55, 0, -3.1]]}, {"site": "O3", "mean": -2.46, "tensor": [[-2.46, 0, -0.54], [0, -2.88, 0], [0.25, 0, -2.04]]}, {"site": "O4", "mean": -2.31, "tensor": [[-2.25, -0.79, 0.34], [-0.82, -2.82, 0.33], [0.76, 0.65, -1.86]]}]}, "structure": {"cell": {"a": 7.632, "b": 5.863, "c": 11.457}, "sites": [["Ba", "4c", 0.0205, 0.25, 0.2165], ["Ba", "4c", 0.3346, 0.25, 0.9158], ["Ta", "4c", 0.3034, 0.25, 0.5623], ["O", "4a", 0, 0, 0], ["O", "4c", 0.2248, 0.25, 0.402], ["O", "4c", 0.4955, 0.25, 0.6763], ["O", "8d", 0.1685, 0.0059, 0.6171]], "relaxed_in": "r²SCAN", "starting_structure": "a calculated one from the Alexandria database"}, "ground_state": {"method": "r²SCAN", "program": "dft", "energy_above_hull_meV_per_atom": 86, "magnetic_order": "ferromagnetic", "kind_of_order_is_decided_in_this_method": false}, "notes_on_the_results": {"notes": ["Where the gap without exact exchange is narrow or closed, as it is here, HSE06's electronic permittivity can be far off.", "The remaining notes are on the crystal's structure and ground state.", "The magnetic order is undecided, since the lowest states are too close to rank with confidence."]}, "run_times": {"this_property": ["HSE06 single point (32 atoms, 16 k-points, spin-polarised): 58 s on 16 vCPUs (AMD EPYC).", "HSE06 DFPT permittivity and Born charges with their ground state (32 atoms, 16 k-points, further k-points of its own for the field's response, spin-polarised): 18 min on 32 vCPUs (Intel Xeon).", "Together these used 9.8 vCPU-hours."]}}